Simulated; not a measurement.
{"material": "amorphous Al₈₄Y₁₆ oxide", "family": "amorphous high-κ oxides", "design": {"base": "Al", "second": "Y", "second_percent": 16, "third": null, "third_percent": 0, "fourth": null, "fourth_percent": 0, "nitrogen": 0}, "nominal_atomic_percent": {"Al": 33.6, "O": 60.0, "Y": 6.4}, "method": "One cell of this glass, which learned potentials quenched from the melt and DFT then relaxed. One cell's values scatter about the glass's. Springs kept the hot anions from pairing. So fast a quench leaves more disorder than a real glass has, and the composition may really crystallise or unmix. VASP then calculated the cells in r²SCAN+rVV10 at one k-point, without spin. A cell counts as relaxed if no force is over 0.15 eV/Å. A learned potential proposes how the ions follow a strain or a field, and directions in which it slides are pinned. That can leave one cell's modulus a fifth too high. The moduli are Voigt's averages, an upper bound. Neighbours are counted within 1.32 times the cation's usual distance to its three nearest anions, and their means are over the cations. The mean bond length averages each kind of bond's median. The formation energy is from the elements' crystals and molecules, whose runs had their own cutoff and k-meshes, with no correction. The electrons' responses are plain r²SCAN's. The spectrum is of independent electrons on a finer mesh, with the empty bands raised by HSE06's shift. Tauc's line is fitted where α is 30,000 to 200,000 per cm, and no gap is given where it ends well below the cells' lowest transitions. The index is at 633 nm, from ε∞ in a finite field, with that spectrum's dispersion.", "check_against_measurements": {"summary": "Against measurements on dense films and bulk glasses of oxides and oxynitrides, this method's mean error, and its root-mean-square error in a change, were: density 1% low and 5% (45 cases); Young's modulus 18% low and 21% (29 cases); index 1% high and 3% (34 cases); dielectric constant κ 3% low and 37% (76 cases); Tauc gap 13% low and 23% (31 cases, and 1 with no value). Over amorphous materials of all sorts, they were 1% high and 2% for 50 bond lengths, and 1% high and 13% for 53 coordination numbers. No formation energy or thermal conductivity was compared.", "properties": {"density": {"bar": "met", "least_change_taken_as_resolved": "12%"}, "Young's modulus": {"bar": "missed, with an error in a change of 21% (23% among films), against a bar of 11% and 64% for predicting no change", "least_change_taken_as_resolved": "26%"}, "refractive index": {"bar": "missed, with an error in a change of 4.1% among films, against a bar of 3.5% and 19% for predicting no change", "least_change_taken_as_resolved": "7%"}, "dielectric constant κ": {"bar": "missed, with an error in a change of 37% (45% among films), against a bar of 15% and 90% for predicting no change", "least_change_taken_as_resolved": "57%"}, "Tauc gap": {"bar": "missed, with an error in a change of 23%, against a bar of 9% and 39% for predicting no change", "least_change_taken_as_resolved": "26%"}, "mean bond length": {"bar": "missed, with an error in a change of 2.7% among films, against a bar of 2% and 22% for predicting no change", "least_change_taken_as_resolved": "4%"}, "mean coordination number": {"bar": "missed, with an error in a change of 13% (15% among films), against a bar of 10% and 69% for predicting no change", "least_change_taken_as_resolved": "17%"}}}, "atoms_in_the_cell": {"Al": 34, "O": 60, "Y": 6}, "density_g_per_cm3": 3.543, "youngs_modulus_gpa": 136.696, "mean_coordination": 4.8, "mean_bond_length_angstrom": 1.907, "formation_energy_ev_per_atom": -3.324, "bulk_modulus_gpa": 107.46, "shear_modulus_gpa": 53.066, "failures": [], "structure_from_the_learned_potential": {"cubic_cell_side_angstrom": 10.422, "positions_angstrom": {"Al": [[3.169, 10.023, 7.787], [7.117, 1.983, 3.732], [5.03, 8.119, 7.012], [8.89, 0.682, 0.64], [5.537, 5.797, 5.635], [1.47, 5.691, 2.451], [5.961, 1.103, 0.561], [1.136, 4.055, 10.135], [3.876, 3.361, 1.02], [5.148, 2.765, 8.613], [4.922, 0.392, 3.346], [10.193, 2.855, 7.618], [7.378, 6.345, 7.919], [4.034, 9.246, 1.09], [2.929, 3.87, 6.835], [9.196, 9.825, 3.329], [7.307, 5.169, 3.084], [5.574, 8.68, 9.443], [9.032, 4.128, 5.121], [0.481, 8.822, 6.606], [10.419, 3.018, 2.359], [1.013, 2.478, 4.715], [2.393, 1.771, 9.02], [1.832, 0.28, 2.763], [2.491, 6.448, 5.379], [8.865, 1.056, 5.846], [7.289, 3.282, 7.121], [5.731, 0.505, 6.381], [3.612, 3.754, 4.179], [3.078, 9.357, 5.008], [0.677, 9.336, 9.569], [9.724, 6.995, 4.349], [7.755, 8.535, 5.826], [1.161, 8.249, 1.961]], "O": [[9.539, 4.345, 6.782], [0.275, 8.233, 0.457], [8.616, 1.924, 7.569], [9.406, 2.237, 1.249], [1.575, 2.859, 7.897], [3.895, 2.902, 2.698], [9.605, 9.918, 6.471], [5.993, 2.043, 7.209], [8.664, 8.41, 4.273], [7.305, 8.739, 9.895], [8.572, 5.644, 4.333], [4.41, 9.708, 6.1], [4.103, 5.076, 0.885], [2.556, 2.863, 5.307], [1.882, 5.287, 6.585], [4.639, 7.734, 0.395], [0.763, 4.375, 1.49], [4.967, 10.208, 0.008], [2.605, 5.273, 3.787], [0.519, 7.268, 5.633], [4.814, 9.153, 2.667], [5.695, 1.216, 4.676], [8.462, 7.543, 7.121], [3.972, 4.057, 8.295], [2.359, 6.979, 1.674], [0.554, 9.543, 3.177], [7.475, 1.225, 10.17], [8.651, 9.729, 1.709], [8.656, 0.922, 3.995], [5.795, 5.709, 3.808], [6.765, 3.718, 8.833], [0.012, 1.931, 5.96], [3.838, 1.29, 8.152], [4.046, 6.751, 6.298], [7.369, 10.298, 6.047], [2.364, 2.771, 0.083], [3.799, 8.488, 8.416], [5.049, 2.503, 0.014], [2.002, 9.661, 6.374], [3.168, 0.288, 3.871], [1.12, 1.824, 3.036], [5.954, 9.637, 7.905], [6.243, 7.637, 5.741], [6.161, 1.122, 2.292], [6.879, 5.096, 6.674], [8.534, 5.979, 9.267], [2.349, 9.702, 1.408], [7.682, 5.795, 1.508], [4.447, 4.319, 5.606], [9.797, 0.058, 9.71], [1.924, 0.056, 9.064], [2.851, 7.825, 4.248], [5.806, 7.033, 8.424], [0.166, 6.86, 2.835], [10.352, 3.737, 3.991], [7.466, 3.463, 2.811], [1.63, 5.566, 9.451], [0.584, 8.206, 8.232], [10.043, 3.624, 9.333], [7.812, 2.848, 5.343]], "Y": [[0.109, 6.048, 7.913], [3.771, 6.125, 9.346], [8.577, 7.564, 0.591], [8.091, 3.957, 0.03], [4.386, 6.772, 2.477], [8.051, 10.22, 8.357]]}}, "structure_relaxed_by_dft": {"cubic_cell_side_angstrom": 10.415, "positions_angstrom": {"Al": [[3.165, 10.014, 7.781], [7.113, 1.984, 3.733], [5.032, 8.113, 7.001], [8.884, 0.69, 0.639], [5.539, 5.796, 5.632], [1.478, 5.688, 2.446], [5.955, 1.102, 0.565], [1.123, 4.051, 10.137], [3.861, 3.354, 1.017], [5.148, 2.771, 8.611], [4.924, 0.385, 3.353], [10.19, 2.847, 7.616], [7.382, 6.336, 7.911], [4.037, 9.233, 1.086], [2.93, 3.865, 6.83], [9.191, 9.818, 3.323], [7.306, 5.175, 3.084], [5.572, 8.667, 9.434], [9.021, 4.126, 5.121], [0.474, 8.813, 6.597], [10.406, 3.021, 2.368], [1.014, 2.47, 4.719], [2.391, 1.769, 9.011], [1.834, 0.288, 2.757], [2.491, 6.439, 5.368], [8.848, 1.06, 5.839], [7.286, 3.281, 7.123], [5.717, 0.509, 6.377], [3.62, 3.739, 4.178], [3.068, 9.349, 5.004], [0.673, 9.335, 9.563], [9.717, 6.988, 4.343], [7.77, 8.54, 5.828], [1.165, 8.244, 1.962]], "O": [[9.539, 4.337, 6.778], [0.28, 8.239, 0.46], [8.61, 1.926, 7.568], [9.402, 2.24, 1.249], [1.575, 2.856, 7.89], [3.887, 2.885, 2.694], [9.586, 9.899, 6.441], [5.994, 2.036, 7.22], [8.66, 8.404, 4.264], [7.304, 8.739, 9.879], [8.565, 5.639, 4.331], [4.404, 9.696, 6.092], [4.093, 5.068, 0.882], [2.557, 2.857, 5.309], [1.887, 5.288, 6.582], [4.649, 7.724, 0.389], [0.756, 4.376, 1.493], [4.968, 10.199, 0.006], [2.611, 5.261, 3.781], [0.516, 7.266, 5.626], [4.822, 9.145, 2.667], [5.69, 1.226, 4.678], [8.475, 7.518, 7.104], [3.965, 4.055, 8.292], [2.365, 6.98, 1.665], [0.556, 9.543, 3.17], [7.465, 1.234, 10.166], [8.643, 9.729, 1.703], [8.641, 0.918, 3.991], [5.793, 5.708, 3.809], [6.756, 3.726, 8.83], [0.011, 1.921, 5.963], [3.831, 1.288, 8.128], [4.049, 6.748, 6.283], [7.355, 10.298, 6.046], [2.356, 2.77, 0.082], [3.794, 8.475, 8.407], [5.035, 2.493, 0.011], [1.995, 9.655, 6.371], [3.169, 0.288, 3.872], [1.112, 1.823, 3.039], [5.943, 9.621, 7.895], [6.258, 7.629, 5.747], [6.158, 1.124, 2.295], [6.881, 5.088, 6.666], [8.532, 5.973, 9.262], [2.358, 9.704, 1.407], [7.664, 5.808, 1.507], [4.447, 4.318, 5.604], [9.789, 0.069, 9.697], [1.93, 0.054, 9.068], [2.837, 7.818, 4.245], [5.807, 7.024, 8.413], [0.173, 6.853, 2.833], [10.346, 3.732, 4.002], [7.467, 3.467, 2.823], [1.618, 5.56, 9.45], [0.588, 8.207, 8.226], [10.033, 3.61, 9.329], [7.813, 2.834, 5.35]], "Y": [[0.106, 6.047, 7.902], [3.754, 6.122, 9.337], [8.573, 7.562, 0.584], [8.084, 3.962, 0.04], [4.394, 6.762, 2.468], [8.029, 10.239, 8.356]]}}, "run_times": ["melt and quench on the learned potential PET-MAD-S 1.6 (with VASP's single points, to correct its pressure), 6 runs (100 atoms): 2,383 to 8,723 s each on 4 vCPUs (AMD EPYC, Intel Xeon).", "r²SCAN+rVV10 relaxation in VASP, 6 runs (100 atoms): 163 to 638 s each on 16 vCPUs (AMD EPYC, Intel Xeon).", "r²SCAN response to a field in VASP, 4 runs (100 atoms): 770 to 1,742 s each on 16 vCPUs (AMD EPYC, Intel Xeon).", "r²SCAN+rVV10 force constants in VASP, 4 runs (100 atoms): 373 to 624 s each on 16 vCPUs (AMD EPYC, Intel Xeon).", "r²SCAN+rVV10 elastic constants in VASP, 6 runs (100 atoms): 603 to 1,161 s each on 16 vCPUs (AMD EPYC, Intel Xeon).", "HSE06 levels in VASP, 4 runs (100 atoms): 166 to 264 s each on 16 vCPUs (AMD EPYC, Intel Xeon).", "r²SCAN optical spectrum in VASP, 4 runs (100 atoms): 353 to 592 s each on 16 vCPUs (AMD EPYC, Intel Xeon)."]}